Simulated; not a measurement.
{"formula": "TiO2", "space_group": "Pnma", "property": "refractive index and optical absorption", "method": {"name": "r²SCAN by independent particles, moved to HSE06's gap, without excitons, local fields, phonons or spin–orbit coupling", "program": "dft", "known_error": "In our tests on 54 crystals with direct gaps over 1.2 eV, it missed the refractive index measured below the gap by 3% on average, while Abbe numbers were about a quarter too high, and absorption near the edge was often only half the measured."}, "notes": ["The onsets share the error of HSE06's gap. In our tests on 35 oxides of early transition metals to which it gave over 4 eV, HSE06's gap was always wider than the measured one, mostly an edge of absorption, by 1.0 eV on average.", "The remaining notes are on the crystal's structure and ground state.", "A crystal with this formula and space group has been made, but this one began from another, predicted structure, and needn't have the same arrangement of atoms.", "In a wide-gap oxide of Ti, V, Nb, Ta, Mo or W, the gap in r²SCAN is typically 0 to 15% below the measured edge of absorption, by our tests."], "caution": "The crystal's structure or ground state is in some doubt; see the notes after the results.", "values": {"refractive_index_at_long_wavelengths": 1.92, "electronic_permittivity": 3.68, "refractive_index_at_589_nm": 1.98, "refractive_index_at_589_nm_by_polarisation": {"along a": 2.0, "along b": 1.95, "along c": 1.97}, "birefringence_at_long_wavelengths": 0.043, "birefringence_at_589_nm": 0.047, "abbe_number": 23, "onset_of_direct_absorption_at_1_per_μm_eV": 4.96, "onset_above_band_gap_eV": 0.19, "onset_of_direct_absorption_at_10_per_μm_eV": 5.08, "direct_absorption_at_589_nm_per_μm": 0, "efficiency_of_an_ideal_solar_cell_0.5_μm_thick_by_direct_absorption_percent": 0.0}, "measured": ["Measured on TiO2 (rutile, P42/mnm): electronic permittivity 7 (single crystal, direction not clearly stated).", "Measured on TiO2 (rutile, P42/mnm): electronic permittivity 7.", "Measured on TiO2 (rutile, P42/mnm): electronic permittivity 7.37 (weighted mean over directions).", "Measured on TiO2 (anatase, I41/amd): refractive index 2.55 (in air).", "Measured on TiO2 (phase not stated): refractive index 2.55 (single crystal, at 633 nm, in the basal plane).", "Measured on TiO2 (rutile, P42/mnm): refractive index 2.903 (along c, visible light).", "Measured on TiO2 (rutile, P42/mnm): refractive index 2.6 (in the basal plane, 300 K, visible light).", "Measured on TiO2 (rutile, P42/mnm): refractive index 2.71 (at 1529.6 nm, along c).", "Measured on TiO2 (phase not stated): refractive index 2.7 (in the visible).", "Measured on TiO2 (P42/mnm): refractive index 2.56 (at 671 nm, in the basal plane).", "Measured on TiO2 (rutile, P42/mnm): refractive index 2.7 (at 1000 nm, along c).", "Measured on TiO2 (phase not stated): size of the birefringence 0.287 (single crystal).", "Measured on TiO2 (rutile, P42/mnm): size of the birefringence 0.29 (at 589 nm, uniaxial positive).", "Measured on TiO2 (rutile, P42/mnm): size of the birefringence 0.287 (mean value)."], "structure": {"cell": {"a": 5.843, "b": 3.721, "c": 9.038}, "sites": [["Ti", "4c", 0.008, 0.25, 0.1356], ["O", "4c", 0.2775, 0.25, 0.2247], ["O", "4c", 0.5355, 0.25, 0.5831]], "relaxed_in": "r²SCAN", "starting_structure": "a calculated one from the Materials Project"}, "ground_state": {"method": "r²SCAN", "program": "dft", "energy_above_hull_meV_per_atom": 67, "magnetic_order": "none"}, "notes_on_the_results": {"notes": ["Every transition is moved up by 1.20 eV, which makes the least direct gap 4.96 eV, as in HSE06. The band gap in HSE06 is 4.77 eV, and without phonons nothing is absorbed between the two.", "The transition across r²SCAN's least direct gap, at Γ, is weak: its Kane energy 2|p|²/m is 0.44 eV, as a mean over polarisations (0.00 along a, 1.3 along b and 0.00 along c). The first transition at that point whose mean Kane energy is 1 eV or more lies 0.20 eV higher.", "The polarisations' onsets lie close together: their spread, from where one reaches 1 per μm to where all do, is 0.08 eV.", "Up to 12 eV, the mean ε₂, smoothed by 0.1 eV, has 5 peaks, of which the lowest in energy and the most prominent are 7.5 at 5.7 eV, 5.6 at 6.5 eV, 5.0 at 9.4 eV and 3.7 at 10.4 eV.", "The remaining notes are on the crystal's structure and ground state.", "The crystal's relaxation moved far from the starting structure.", "The crystal lies 67 meV per atom above another structure of this formula, a measured one (COD 7206075) in space group I4_1/amd."]}, "run_times": {"this_property": ["HSE06 single point with band energies (12 atoms, 30 k-points, bands at 10 k-points): 13 s on 16 vCPUs (Intel Xeon).", "r²SCAN single point with independent-particle optics (12 atoms, 96 k-points, 109 bands, k·p interpolation between the k-points): 72 s on 4 vCPUs (Intel Xeon).", "r²SCAN single point with independent-particle optics (12 atoms, 96 k-points, 1 k-point for the optics, 43 empty bands): 21 s on 4 vCPUs (Intel Xeon).", "Together these used 9.7 vCPU-minutes."]}}